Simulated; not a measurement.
{"formula": "TlCuSe2", "space_group": "I-42d", "property": "relaxed structure and ground state", "method": {"name": "vdW-DF3-opt2", "program": "VASP 6.6.1", "in_general": "The crystal is relaxed with density functional theory in VASP, a plane-wave PAW code, using vdW-DF3-opt2, a nonlocal van der Waals functional, with spin. DFT starts from a learned potential's guess (PET-MAD or PET-OMat) where that lies near the starting structure, and from the starting structure too where the guess goes far. A few collinear magnetic orders are tried wherever a moment survives, and the relaxation keeps the starting symmetry unless such an order lowers it. All this is at 0 K, for perfectly ordered crystals, without zero-point energy, spin–orbit coupling or a Hubbard U. VASP gives the energies, forces and stresses, and our own optimiser moves the atoms and the cell, with the stress corrected for the finite cutoff."}, "structure": {"cell": {"a": 5.908, "c": 11.906}, "sites": [["Tl", "4a", 0, 0, 0], ["Cu", "4b", 0, 0, 0.5], ["Se", "8d", 0.2989, 0.25, 0.125]], "relaxed_in": "vdW-DF3-opt2", "starting_structure": "a measured one from the Crystallography Open Database", "before_relaxation": {"space_group": "I-42d", "cell": {"a": 5.844, "c": 11.623}, "sites": [["Tl", "4a", 0, 0, 0], ["Cu", "4b", 0, 0, 0.5], ["Se", "8d", 0.27, 0.25, 0.125]]}}, "values": {"volume_Å3_per_atom": 25.97, "density_g_per_cm3": 6.81, "formation_energy_eV_per_atom": -0.188, "band_gap_eV": 0.0, "magnetic_order": "none"}, "measured": ["Measured at an unlisted temperature: a = 5.844 Å and c = 11.623 Å (Hahn et al., Zeitschrift für anorganische und allgemeine Chemie 271, 153, 1953; COD 1542209). The relaxed volume is 4.7% larger. In the measured cell, the relaxed fractional coordinates put every atom within 0.17 Å of its measured place."], "notes_on_the_results": {"notes": ["Relaxed TlCuSe₂: space group I-42d, 8 atoms in the primitive cell, 25.97 Å³ per atom, 6.81 g/cm³", "Neighbours: Tl has 4 Se at 2.74 Å [TlSe₄ tetrahedron, angles 107 to 114°]. Cu has 4 Se at 2.41 Å [CuSe₄ tetrahedron, angles 104 to 112°]. Se has 2 Cu at 2.41 Å (121° apart) and 2 Tl at 2.74 Å.", "DFT ends in this structure both from the starting structure and from a learned potential's guess.", "Formation energy: −0.188 eV per atom, from hcp Tl (space group P6_3/mmc), fcc Cu (space group Fm-3m) and trigonal Se (space group P3_121).", "Magnetism: no moments. No lower state came from starting with parallel spins.", "Band gap (vdW-DF3-opt2): none, as the valence and conduction bands overlap, by at least 0.12 eV. The density of states at the Fermi level, averaged over about 0.1 eV, is 0.10 per eV per atom."]}, "run_times": {"this_calculation": ["VASP, vdW-DF3-opt2 single point, 5 runs (8 atoms): from 37 s (147 k-points, light settings) to 76 s (245 k-points) on 16 vCPUs (AMD EPYC), summing to 5.1 min.", "The learned potential PET-OMat, finite-difference Hessian to precondition DFT's relaxation, 2 runs (8 atoms): 8 s each on 4 vCPUs (Intel Xeon).", "VASP, vdW-DF3-opt2 relaxation, 2 runs (8 atoms): 1.8 min (5×5×5 k-mesh, 3 steps) and 2.3 min (36 k-points, 5 steps) on 16 vCPUs (Intel Xeon).", "VASP, vdW-DF3-opt2 single point with band energies (8 atoms, 245 k-points, bands at 282 k-points): 6.4 min on 16 vCPUs (AMD EPYC).", "Together these used 4.2 vCPU-hours."]}}